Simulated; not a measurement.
{"material": "amorphous SiO₂/largely crystalline HfO₂ with an oxide layer of 75% Ac and 25% Lu", "family": "dipole layers between amorphous silica and largely crystalline hafnia", "design": {"dopant": "Ac", "codopant": "Lu", "share": 25}, "added_cations_1e14_per_cm2": {"Ac": 5.44, "Lu": 1.81}, "method": "Learned potentials made this structure. NEP89 quenched the two films, and PET-MAD relaxed them, and then, with every mass set to 25 u, melted the middle of the stack at 5000 K, held it at 3200 K for 4.5 ps, cooled it to 1400 K in 9 ps and then to 100 K, and relaxed it. r²SCAN at 500 eV (PAW, Γ point, dipole correction) then relaxed it for up to 12 steps, towards 0.12 eV/Å. Atoms tagged 0 stayed where the potentials put them, and those tagged 2 moved as one body. The undoped stacks' and crystalline oxides' values were calculated beforehand in the DFT code, with the same PAW files. A threshold shift is the vacuum step of a blank, which is the same stack with a layer of HfO₂, less this stack's.", "check_against_measurements": "This method missed its check: for six elements, differences between mean shifts were 0.32 V off, where 0.25 was allowed and predicting no change gives 0.44. That supports a large change's direction, and not its size. The other quantities are unchecked. No measured shift was compared for Ac. No measured shift was compared for Lu.", "limits": "There is no silicon channel, gate metal or fixed charge, and the layer was put at the interface by hand. The potentials have no explicit long-range electrostatics. PET-MAD's energies favour large dipoles more than r²SCAN's do, so it probably exaggerates differences between layers. The slab's free faces can set its gap. The melt's height is fixed by an assumed volume for each oxide, which the added thickness mostly repeats.", "note": "This is one small glass. Its step scatters from glass to glass by 0.6 to 1.2 V, depending on the layer, so only the mean of many is a prediction. A state's shares are as the DFT code divides it among the atoms, and another division would give other shares.", "zero_of_the_shifts": "The blank only adds HfO₂ to HfO₂, which should shift nothing, yet its vacuum step lies 0.26 ± 0.05 V from that of the stack with no layer, for an unknown cause. So the zero of these shifts is unsure by about that much, and those from the blank were mostly more negative than the measured ones.", "threshold_shift_of_all_cells_V": {"mean": -0.499, "standard_error": 0.071, "cells": 128, "mean_from_the_stack_with_no_layer": -0.234}, "r2SCAN": {"vacuum_step_hafnia_less_silica_eV": -1.623, "slab_gap_eV": 3.798, "highest_filled_state_shares": {"Si": 0.01, "O": 0.95, "Hf": 0.02, "Ac": 0.02, "Lu": 0.0}, "lowest_empty_state_shares": {"Si": 0.0, "O": 0.4, "Hf": 0.6, "Ac": 0.0, "Lu": 0.0}, "threshold_shift_V": 0.08, "largest_force_left_eV_per_angstrom": 0.553, "dopants": {"Ac": {"effective_coordination_number": 5.44, "oxygen_bond_angstrom": 2.518, "share_of_its_oxygens_on_Si": 0.55, "share_of_its_oxygens_on_Hf": 0.55}, "Lu": {"effective_coordination_number": 4.89, "oxygen_bond_angstrom": 2.203, "share_of_its_oxygens_on_Si": 0.5, "share_of_its_oxygens_on_Hf": 0.5}}, "Si_O_Si_bridges": 41, "oxygens_on_one_Si": 14, "O_O_bonds": 0}, "structure_from_the_learned_potentials": {"cell_angstrom": [10.5, 10.5, 30.0], "elements": "Si O Si Si Si O O O O Si O O Si O O O O O Si O O Si O O Si Si O Si O Si O O O O Si O O Si O Si O O O Si Si O Si Si Si O Si O O O Si O O O O O O O O Si O O O O O Si O O Hf O Hf O O O O O O Hf O O O Hf Hf O Hf O O Hf Hf Hf O O Hf O Hf O O Hf Hf Hf O Hf O O O Hf O O Hf Hf Hf O O O O O O Hf O O Hf O O O O O O O O O O Hf O O Hf Hf O O O O O O O Ac Ac Ac O Ac O O Lu O Ac O O O O Lu Ac O", "tags": "00001001110001000001110011011001110110111000011011000011100110111100100022121212221221212222211121112112212222112212212112211122222111111211111111111111111111111111", "positions_angstrom": [[8.664, 9.329, 6.445], [10.185, 8.838, 6.384], [7.684, 6.596, 6.298], [7.259, 2.282, 8.724], [9.452, 7.739, 11.207], [2.057, 10.131, 6.366], [5.978, 1.662, 7.93], [3.061, 6.198, 13.264], [5.873, 6.305, 13.343], [2.835, 2.409, 9.261], [9.453, 3.037, 5.451], [3.985, 9.291, 7.841], [4.941, 5.082, 6.471], [0.46, 7.598, 10.594], [10.035, 4.465, 7.7], [1.264, 8.725, 8.43], [8.048, 9.364, 7.965], [1.68, 3.224, 8.498], [7.469, 8.053, 8.765], [3.464, 0.282, 12.315], [3.2, 7.729, 9.79], [2.016, 0.598, 11.565], [6.226, 5.941, 5.955], [8.746, 0.332, 5.835], [5.346, 4.399, 9.437], [4.442, 6.971, 13.726], [8.416, 2.32, 7.609], [6.296, 1.092, 13.944], [4.173, 3.241, 9.541], [5.539, 1.998, 6.385], [4.389, 0.881, 6.114], [1.143, 5.972, 15.172], [1.713, 9.794, 10.703], [7.75, 1.474, 10.038], [3.386, 0.126, 7.156], [2.225, 1.938, 10.699], [0.412, 4.832, 10.168], [2.026, 5.938, 6.319], [5.99, 10.471, 12.721], [4.711, 9.711, 12.061], [6.824, 3.78, 9.106], [6.88, 1.986, 5.462], [7.811, 8.13, 5.697], [4.512, 8.522, 9.143], [0.859, 4.606, 8.614], [9.084, 3.633, 11.831], [10.173, 4.804, 11.617], [1.22, 8.806, 6.808], [1.918, 5.257, 13.917], [5.582, 5.039, 10.878], [9.922, 4.499, 6.072], [8.8, 5.603, 5.676], [1.813, 5.718, 7.92], [5.887, 7.891, 8.624], [0.246, 6.548, 16.429], [0.818, 4.833, 12.788], [9.24, 8.785, 12.399], [4.932, 5.23, 8.075], [3.539, 5.602, 5.853], [9.342, 2.086, 16.452], [0.941, 0.944, 12.707], [0.9, 5.006, 5.555], [4.927, 9.44, 10.475], [1.699, 8.388, 9.901], [8.19, 8.014, 10.206], [9.738, 5.365, 17.006], [4.967, 3.49, 6.161], [1.839, 7.519, 6.066], [9.97, 7.866, 15.942], [8.409, 1.913, 6.038], [7.998, 6.759, 7.913], [3.024, 1.074, 8.399], [6.196, 5.294, 23.023], [7.307, 3.544, 22.732], [3.168, 0.042, 20.773], [10.029, 0.042, 22.535], [2.667, 3.987, 14.603], [7.638, 1.795, 24.546], [2.764, 10.423, 18.778], [4.829, 1.792, 24.498], [10.028, 3.537, 22.531], [3.531, 0.041, 24.121], [8.685, 1.379, 20.484], [2.059, 0.041, 22.729], [7.309, 0.046, 22.733], [2.116, 3.507, 20.423], [0.944, 1.791, 23.012], [4.595, 2.652, 18.125], [0.946, 8.792, 23.014], [2.387, 8.792, 24.544], [2.386, 1.794, 24.538], [8.784, 3.542, 24.119], [0.946, 5.29, 23.013], [0.309, 2.169, 17.706], [3.549, 8.48, 20.588], [8.626, 9.313, 20.257], [6.196, 8.796, 23.021], [6.94, 3.616, 19.047], [8.102, 7.28, 20.305], [6.855, 0.395, 18.246], [4.78, 0.044, 22.538], [5.161, 3.417, 20.037], [4.962, 7.039, 20.289], [8.783, 0.044, 24.121], [7.64, 5.293, 24.549], [4.645, 0.548, 17.992], [10.081, 1.792, 24.491], [4.83, 5.293, 24.497], [2.058, 7.042, 22.731], [6.193, 1.795, 23.022], [7.154, 8.159, 16.129], [6.737, 2.424, 13.083], [3.532, 7.041, 24.123], [3.529, 3.542, 24.122], [10.229, 0.064, 20.346], [10.026, 7.04, 22.531], [4.83, 8.791, 24.494], [3.596, 2.109, 20.644], [2.387, 5.291, 24.543], [4.696, 9.381, 17.011], [6.386, 1.997, 20.97], [8.786, 7.042, 24.122], [7.64, 8.798, 24.548], [1.071, 1.652, 20.839], [8.222, 3.357, 20.501], [1.925, 1.866, 16.606], [4.778, 7.042, 22.538], [10.082, 5.29, 24.488], [4.778, 3.542, 22.539], [2.059, 3.543, 22.726], [10.082, 8.787, 24.49], [6.006, 5.314, 20.925], [6.319, 8.594, 20.954], [4.997, 0.072, 19.867], [1.489, 3.787, 18.533], [5.502, 7.479, 16.986], [8.768, 5.341, 20.492], [7.308, 7.045, 22.738], [6.999, 0.096, 20.236], [10.377, 5.387, 19.125], [1.17, 9.207, 20.741], [3.974, 7.027, 18.457], [6.612, 7.192, 18.933], [1.026, 5.175, 20.826], [7.675, 0.491, 14.568], [9.608, 3.425, 19.007], [5.704, 5.388, 16.844], [7.659, 3.984, 16.581], [8.531, 10.1, 16.676], [3.418, 4.744, 17.13], [4.362, 8.417, 12.941], [8.794, 1.11, 12.021], [3.648, 4.746, 19.88], [1.313, 6.622, 17.711], [6.941, 4.475, 12.461], [4.321, 7.128, 15.338], [8.118, 7.257, 14.194], [9.701, 7.27, 19.152], [7.951, 4.956, 14.398], [9.217, 6.187, 11.807], [5.07, 1.368, 14.957], [2.231, 8.304, 18.904], [2.702, 1.633, 14.517], [10.4, 0.319, 18.359]]}, "structure_after_r2SCAN": {"cell_angstrom": [10.5, 10.5, 30.0], "elements": "Si O Si Si Si O O O O Si O O Si O O O O O Si O O Si O O Si Si O Si O Si O O O O Si O O Si O Si O O O Si Si O Si Si Si O Si O O O Si O O O O O O O O Si O O O O O Si O O Hf O Hf O O O O O O Hf O O O Hf Hf O Hf O O Hf Hf Hf O O Hf O Hf O O Hf Hf Hf O Hf O O O Hf O O Hf Hf Hf O O O O O O Hf O O Hf O O O O O O O O O O Hf O O Hf Hf O O O O O O O Ac Ac Ac O Ac O O Lu O Ac O O O O Lu Ac O", "tags": "00001001110001000001110011011001110110111000011011000011100110111100100022121212221221212222211121112112212222112212212112211122222111111211111111111111111111111111", "positions_angstrom": [[8.664, 9.329, 6.445], [10.185, 8.838, 6.384], [7.684, 6.596, 6.298], [7.259, 2.282, 8.724], [9.509, 7.801, 11.128], [2.057, 10.131, 6.366], [5.978, 1.662, 7.93], [2.992, 6.626, 12.837], [5.784, 6.373, 13.234], [2.846, 2.419, 9.248], [9.453, 3.037, 5.451], [3.985, 9.291, 7.841], [4.941, 5.082, 6.471], [0.513, 7.585, 10.558], [10.035, 4.465, 7.7], [1.264, 8.725, 8.43], [8.048, 9.364, 7.965], [1.68, 3.224, 8.498], [7.469, 8.053, 8.765], [3.457, 0.353, 12.25], [3.232, 7.728, 9.805], [1.998, 0.609, 11.518], [6.226, 5.941, 5.955], [8.746, 0.332, 5.835], [5.347, 4.412, 9.427], [4.409, 7.151, 13.523], [8.416, 2.32, 7.609], [6.263, 1.274, 13.97], [4.185, 3.238, 9.537], [5.539, 1.998, 6.385], [4.389, 0.881, 6.114], [1.272, 6.336, 14.867], [1.723, 9.809, 10.661], [7.725, 1.471, 10.03], [3.386, 0.126, 7.156], [2.221, 1.969, 10.681], [0.382, 4.857, 10.134], [2.026, 5.938, 6.319], [5.984, 10.808, 12.604], [4.784, 9.919, 11.96], [6.818, 3.783, 9.096], [6.88, 1.986, 5.462], [7.811, 8.13, 5.697], [4.512, 8.522, 9.143], [0.859, 4.606, 8.614], [9.062, 3.71, 11.82], [10.143, 4.873, 11.585], [1.22, 8.806, 6.808], [2.0, 5.6, 13.614], [5.549, 5.13, 10.82], [9.922, 4.499, 6.072], [8.8, 5.603, 5.676], [1.813, 5.718, 7.92], [5.887, 7.891, 8.624], [0.314, 6.936, 16.059], [0.87, 4.899, 12.667], [9.329, 8.959, 12.22], [4.932, 5.23, 8.075], [3.539, 5.602, 5.853], [9.498, 2.363, 16.157], [0.94, 0.991, 12.657], [0.9, 5.006, 5.555], [4.946, 9.559, 10.389], [1.737, 8.393, 9.89], [8.191, 8.006, 10.187], [9.889, 5.703, 16.622], [4.967, 3.49, 6.161], [1.839, 7.519, 6.066], [9.987, 8.199, 15.506], [8.409, 1.913, 6.038], [7.998, 6.759, 7.913], [3.024, 1.074, 8.399], [6.275, 5.783, 22.613], [7.386, 4.033, 22.323], [3.242, 0.55, 20.288], [10.108, 0.531, 22.125], [2.975, 4.473, 14.285], [7.717, 2.284, 24.137], [2.847, 11.127, 18.328], [4.908, 2.281, 24.089], [10.107, 4.026, 22.121], [3.61, 0.53, 23.712], [8.749, 1.803, 19.989], [2.138, 0.53, 22.32], [7.388, 0.535, 22.323], [2.186, 4.004, 20.062], [1.023, 2.28, 22.602], [4.675, 3.048, 17.77], [1.025, 9.28, 22.605], [2.466, 9.281, 24.134], [2.466, 2.283, 24.128], [8.863, 4.03, 23.71], [1.025, 5.779, 22.603], [0.442, 2.562, 17.397], [3.67, 8.997, 19.987], [8.692, 9.722, 19.786], [6.276, 9.285, 22.611], [7.03, 4.071, 18.694], [8.038, 7.682, 19.902], [6.906, 0.726, 17.769], [4.859, 0.533, 22.129], [5.226, 3.806, 19.617], [4.905, 7.388, 19.892], [8.862, 0.533, 23.712], [7.719, 5.782, 24.139], [4.799, 0.952, 17.422], [10.16, 2.281, 24.081], [4.909, 5.782, 24.088], [2.137, 7.53, 22.321], [6.272, 2.284, 22.612], [7.059, 8.62, 15.812], [6.416, 2.761, 13.332], [3.611, 7.53, 23.713], [3.608, 4.03, 23.712], [10.29, 0.474, 19.962], [10.106, 7.529, 22.121], [4.909, 9.28, 24.084], [3.653, 2.599, 20.317], [2.466, 5.78, 24.134], [4.36, 9.557, 16.876], [6.481, 2.451, 20.577], [8.865, 7.531, 23.713], [7.719, 9.287, 24.138], [1.102, 2.154, 20.428], [8.325, 3.8, 20.111], [2.006, 2.441, 16.2], [4.858, 7.531, 22.128], [10.161, 5.779, 24.078], [4.858, 4.031, 22.129], [2.138, 4.032, 22.316], [10.161, 9.276, 24.081], [6.166, 5.829, 20.544], [6.38, 9.087, 20.563], [5.071, 0.625, 19.389], [1.572, 4.261, 18.184], [5.525, 7.77, 16.687], [8.866, 5.793, 20.162], [7.387, 7.534, 22.328], [7.038, 0.526, 19.798], [10.402, 5.874, 18.738], [1.284, 9.703, 20.389], [3.973, 7.231, 18.067], [6.514, 7.649, 18.57], [1.091, 5.672, 20.439], [7.748, 0.74, 14.357], [9.674, 3.898, 18.598], [5.848, 5.778, 16.506], [7.796, 4.246, 16.286], [8.761, 10.301, 16.467], [3.457, 5.118, 16.724], [4.641, 8.63, 12.873], [8.846, 1.159, 12.029], [3.776, 5.216, 19.635], [1.313, 7.199, 17.354], [6.909, 4.614, 12.437], [4.161, 7.296, 15.12], [8.02, 7.552, 13.948], [9.414, 7.626, 18.514], [8.039, 5.257, 14.158], [9.251, 6.285, 11.76], [5.091, 1.269, 15.121], [2.616, 8.918, 18.11], [2.782, 2.127, 14.134], [10.612, 0.67, 17.993]]}, "run_times": ["melt and quench of 2 cells with the learned potential PET-MAD, 64 runs (164 atoms): 3,224 to 7,169 s each on 4 vCPUs (AMD EPYC, Intel Xeon).", "r²SCAN relaxation, 128 runs (164 atoms): 343 to 2,541 s each on 16 vCPUs (AMD EPYC, Intel Xeon).", "HSE06 single point, 4 runs (164 atoms): 760 to 2,092 s each on 16 vCPUs (AMD EPYC, Intel Xeon)."]}